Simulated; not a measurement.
{"formula": "Pb2(BO3)Br", "space_group": "P321", "property": "point defect", "of": {"defect": "interstitial Br"}, "method": {"name": "HSE06 supercell at one k-point, with the atoms held where r²SCAN left them after a search in PBEsol, and corrected for its size", "program": "VASP 6.6.1, with our DFT code for the band gap and the permittivities, and pydefect 0.10.1 for the correction", "known_error": "This sort of defect wasn't checked systematically, but donors' levels deeper than 0.1 eV were 0.3 eV from measured ones on average, and anion vacancies' 0.5 eV; it binds localised holes less deeply than our study in r²SCAN, by up to 2 eV in the widest gaps."}, "notes": ["Charges from +1 to −1 were calculated, in a supercell of 56 atoms whose images lie 10.0 Å apart. There, at one mean-value k-point, away from Γ, VASP relaxed ten defect structures with PBEsol, and then, with r²SCAN, the best at each charge that the defect held. A relaxation stops, often at its first step in the second functional, once it is predicted to gain under 4 meV more in the first or 8 meV in the second, and that gain is counted. One that runs out of steps may have up to 50 meV left. The size correction (after Kumagai and Oba) uses a static permittivity of 10.9 to 14.5 by axis.", "Only its likeliest places were calculated, so a lower one may have been missed. Only the nearest neighbours are listed, so longer bonds may be left out.", "In such a compound of Pb, HSE06's gap may be too wide as well as too narrow, and the levels' depths err with it.", "The remaining notes are on the crystal's structure and ground state.", "The gap in r²SCAN is typically 20 to 30% too narrow, by our tests.", "With spin–orbit coupling a gap in r²SCAN is usually too narrow, so it needn't be nearer the real one than the gap without."], "caution": "Some of these results are doubtful; see the notes after them.", "structure": {"cell": {"a": 4.99, "c": 6.79}, "sites": [["Pb", "2d", "1/3", "2/3", 0.21], ["B", "1a", 0, 0, 0], ["O", "3e", 0.7238, 0, 0], ["Br", "1b", 0, 0, 0.5]], "relaxed_in": "r²SCAN", "starting_structure": "a calculated one from the Open Quantum Materials Database"}, "values": {"host_band_gap_eV": 4.29, "stable_charges": null, "transition_levels": [{"charges": "0/-1", "above_valence_band_eV": null, "below_conduction_band_eV": null}]}, "ground_state": {"method": "r²SCAN", "program": "our DFT code", "energy_above_hull_meV_per_atom": 0, "magnetic_order": "none"}, "notes_on_the_results": {"notes": ["VASP then ran HSE06 on two of the defect's structures and on the perfect cell, with the atoms held. Those are the states that were stable in r²SCAN or might become so, and the hybrid hasn't tested any other charge. The valence-band top is the perfect cell's highest level, moved by r²SCAN's step from its k-point to the true top, and the gap of 4.3 eV is HSE06's by our DFT code. These values leave out spin–orbit coupling, which narrows the ground state's gap by 0.37 eV.", "The study in r²SCAN has these doubts. A separate search, for the crystal's doping limits, found this defect lower, with a formation energy at the valence-band top of 1.50 eV at a charge of +1. So which charges are stable isn't settled, nor is any level or energy that this undercuts. By this method a hole also traps itself in the perfect crystal, by 0.38 eV, so no more than the rest of its depth binds it to the defect. The hybrid ran only on its structures, so a level beside a charge of +1 isn't settled here either.", "As the Fermi level rises through the gap, the defect's charge seems to go from 0 to −1. (0/−1) isn't settled: at a charge of 0, the study in r²SCAN, with self-interaction taken out, traps its hole, and the hybrid binds it less than that study does, and by under 0.6 eV if at all, on a structure from that study. It isn't known whether the defect can turn positive.", "Counting from the valence-band top, the study from r²SCAN's energies, in the same gap, has (0/−1) at 1.08 eV. That study's energy at a charge of 0 isn't plain r²SCAN's, whose self-interaction tends to spread a carrier. The trapped hole's energy is taken from its orbital, as calculated in the same structure without that carrier.", "At a charge of −1, it has 4 Pb at 3.01 to 3.21 Å, 3 O at 3.18 Å and 3 Br at 3.48 Å.", "With self-interaction taken out, the study in r²SCAN traps a hole 1.08 eV from the valence-band top, at a charge of 0. Methods can differ by half an eV or more on such a carrier, even on one structure.", "These further numbers aren't settled. A state at a charge of 0 isn't counted, since a carrier is bound less than in r²SCAN with its self-interaction taken out. If it is counted, then by HSE06's own states, at 0 and −1, (0/−1) lies 0.59 eV above the valence-band top.", "No starting structure put a second hole into the first one's distortion, so a state with two may lie lower than any here, which would deepen its level or add one."]}, "run_times": {"this_property": ["Our DFT code, r²SCAN single point, 2 runs (7 atoms): 6 s (100 k-points) and 17 s (288 k-points) on 4 vCPUs.", "Our DFT code, HSE06 single point with band energies (7 atoms, 36 k-points, bands at 1 k-point): 14 s on 16 vCPUs (AMD EPYC).", "Our DFT code, r²SCAN single point with band energies (7 atoms, 144 k-points, bands at 4 k-points): 11 s on 4 vCPUs (Intel Xeon).", "Our DFT code, r²SCAN DFPT Γ-point phonons, permittivity and Born charges with their ground state (7 atoms, 100 k-points, further k-points of its own for the field's response): 33 s on 16 vCPUs (Intel Xeon).", "pydefect, finite-size charge corrections, 24 runs: 2 to 4 s each on 4 vCPUs (AMD EPYC), summing to 70 s.", "Its runs, timed or not, include those on the perfect crystal, and the semilocal search for the defect's structures."]}}